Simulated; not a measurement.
{"formula": "Sc4Hf2Sn3C3", "space_group": "C2/c", "property": "plasma frequency and Fermi velocity", "method": {"name": "r²SCAN", "program": "The DFT code and BoltzTraP2 26.3.1", "known_error": "In our tests on 28 metals, its plasma frequencies missed the measured ones by 13% in the median and were mostly too high, most of all in the magnets Fe and FeSn, at 1.7 and 2.6 times the measured."}, "notes": ["BoltzTraP2 interpolated the bands from 8010 irreducible k-points. The sums over the Fermi surface are at 300 K, without spin–orbit coupling. The plasma frequency is Drude's, unscreened. All electrons are taken to have one mean free path λ, which isn't calculated. Correlations that make electrons heavier are left out.", "The remaining notes are on the crystal's structure and ground state.", "r²SCAN puts grey tin, the reference for Sn, about 0.1 eV per atom too far below white tin, the metal (against the real difference in Mehl et al., arXiv:2010.07168). So a metal's formation energy can be about 0.1 eV too high for each Sn atom, as our fit to measured intermetallics also finds, with a wide scatter. That changes its energy above the hull only where elemental Sn is a competing phase."], "structure": {"cell": {"a": 10.081, "b": 5.823, "c": 15.011, "beta": 103}, "sites": [["Sc", "8f", 0.1113, 0.0786, 0.0842], ["Sc", "8f", 0.2195, 0.0863, 0.4158], ["Hf", "8f", 0.059, 0.4141, 0.9197], ["Sn", "4e", 0, 0.9091, 0.25], ["Sn", "8f", 0.1621, 0.4213, 0.249], ["C", "4c", 0.25, 0.25, 0], ["C", "8f", 0.0799, 0.2604, 0.5]], "relaxed_in": "r²SCAN", "starting_structure": "a calculated one from the Open Quantum Materials Database"}, "values": {"plasma_frequency_eV": 3.38, "rms_fermi_velocity_1e5_m_per_s": 5.21, "resistivity_times_mean_free_path_1e-16_ohm_m2": 25.1, "lowest_plasma_frequency_eV": 1.6, "highest_plasma_frequency_eV": 4.0, "resistivity_times_mean_free_path_along_best_axis_1e-16_ohm_m2": 18.3, "resistivity_times_mean_free_path_along_worst_axis_1e-16_ohm_m2": 95.8}, "ground_state": {"method": "r²SCAN", "program": "dft", "energy_above_hull_meV_per_atom": 30, "magnetic_order": "none"}, "notes_on_the_results": {"notes": ["The plasma frequency is 4.00 eV along b, 3.97 along a and 1.60 normal to the ab plane, with a root mean square of 3.38. On their own k-mesh, these sums have 0.29 states per eV and atom at the Fermi level.", "The resistivity times λ is 18.3 × 10⁻¹⁶ Ω m² along b, 18.3 along a and 95.8 normal to the ab plane, with a harmonic mean of 25.1."]}, "run_times": {"this_property": ["r²SCAN single point with band energies, 20 runs (24 atoms, 120 k-points): from 17 s (bands at 57 k-points) to 6.7 min (bands at 1,001 k-points) on 16 vCPUs, summing to 63 min.", "BoltzTraP2, band interpolation and Boltzmann transport, 5 runs (24 atoms, 8 bands): from 3 s (138 irreducible k-points) to 38 s (2,736 irreducible k-points) on 4 vCPUs (AMD EPYC), summing to 56 s.", "BoltzTraP2, band interpolation and Boltzmann transport (24 atoms, 8 bands, 8,010 irreducible k-points): 2.6 min on 32 vCPUs (AMD EPYC).", "Together these used 18 vCPU-hours."]}}